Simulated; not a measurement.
{"formula": "Na3Y(BO3)2", "space_group": "P2_1/c", "property": "dielectric response", "method": {"name": "r²SCAN perturbation theory, at 0 K", "program": "dft", "known_error": "In our tests against measurements, in r²SCAN, electronic permittivities of main-group and closed-shell compounds were typically 4% too high (65 crystals), and static ones under 20 were 4% off (85, mostly measured at room temperature)."}, "notes": ["The indices and the reflectance, at normal incidence, hold well below the gap and above the vibrations, and the polarisability is by Clausius and Mossotti's relation. A single permittivity is a mean over directions, and the single index and the reflectance follow from the mean electronic permittivity. The principal indices are listed lowest first, and the birefringence is their spread.", "Tensors have x along a and y in the plane of a and b, and a Born tensor is that of the atom at its site's listed position, with a row for each direction of the field. An element's sites are numbered in the structure's order.", "The listed frequencies are harmonic, at Γ and transverse, with each degenerate set given once. Stability away from Γ wasn't calculated.", "The remaining notes are on the crystal's structure and ground state.", "The gap in r²SCAN is typically 20 to 30% too narrow, by our tests."], "values": {"static_permittivity": 9.1, "electronic_permittivity": 2.64, "ionic_permittivity": 6.45, "refractive_index": 1.63, "principal_refractive_indices": [1.608, 1.631, 1.637], "birefringence": 0.028, "reflectance_below_the_gap": 0.057, "electronic_polarisability_Å3_per_formula_unit": 12.2, "static_permittivity_tensor": [[12.5, 0, 0.52], [0, 7.48, 0], [0.52, 0, 7.27]], "electronic_permittivity_tensor": [[2.6, 0, 0.04], [0, 2.66, 0], [0.04, 0, 2.66]], "born_charges_e": [{"site": "Na1", "mean": 1.05, "tensor": [[1.0, 0, -0.07], [-0.02, 1.07, 0.09], [-0.13, 0.05, 1.08]]}, {"site": "Na2", "mean": 1.09, "tensor": [[1.09, 0, -0.02], [-0.02, 1.06, 0.05], [-0.03, -0.01, 1.13]]}, {"site": "Na3", "mean": 1.09, "tensor": [[1.04, 0, 0.06], [-0.03, 1.12, -0.08], [0.13, -0.07, 1.1]]}, {"site": "Y", "mean": 3.59, "tensor": [[3.61, -0.25, -0.02], [0.11, 3.72, 0.18], [0.06, 0, 3.42]]}, {"site": "B1", "mean": 1.71, "tensor": [[0.45, 0.29, 0.01], [0.34, 2.54, 0.19], [0.01, 0.29, 2.13]]}, {"site": "B2", "mean": 2.1, "tensor": [[2.66, -1.06, 0.61], [-0.66, 1.31, 0.8], [0.43, 0.85, 2.33]]}, {"site": "O1", "mean": -1.77, "tensor": [[-0.97, -0.11, 0.04], [-0.12, -2.32, -0.13], [0.01, -0.23, -2.02]]}, {"site": "O2", "mean": -1.65, "tensor": [[-1.02, 0.17, -0.03], [0.27, -2.23, -0.02], [-0.06, 0.06, -1.7]]}, {"site": "O3", "mean": -1.85, "tensor": [[-2.65, 0.48, 0.2], [0.4, -1.55, -0.2], [0.31, -0.29, -1.34]]}, {"site": "O4", "mean": -1.81, "tensor": [[-1.32, 0.07, -0.13], [0.06, -1.53, -0.84], [-0.08, -0.91, -2.58]]}, {"site": "O5", "mean": -1.67, "tensor": [[-1.04, -0.01, -0.14], [0, -2.05, -0.2], [-0.1, -0.35, -1.92]]}, {"site": "O6", "mean": -1.87, "tensor": [[-2.84, -0.03, -0.49], [0.01, -1.15, 0.01], [-0.53, -0.02, -1.62]]}], "infrared_active_frequencies_cm-1": [64, 70, 79, 103, 105, 112, 121, 136, 139, 154, 157, 164, 169, 174, 176, 185, 188, 195, 196, 209, 210, 216, 217, 220, 223, 229, 238, 241, 243, 248, 264, 270, 271, 278, 292, 295, 296, 305, 312, 320, 323, 340, 347, 353, 354, 568, 568, 608, 609, 615, 624, 638, 670, 740, 741, 763, 766, 918, 925, 943, 944, 1199, 1213, 1230, 1236, 1252, 1288, 1365, 1387], "permittivity_that_each_adds": [0.0, 1.89, 0.07, 0.06, 0.06, 0.02, 0.05, 0.07, 0.25, 0.04, 0.04, 0.03, 0.07, 0.15, 0.04, 0.04, 0.01, 0.03, 0.12, 0.04, 0.07, 0.05, 0.37, 0.0, 0.21, 0.0, 0.11, 0.02, 0.19, 0.25, 0.08, 0.16, 0.0, 0.0, 0.14, 0.19, 0.18, 0.1, 0.08, 0.13, 0.09, 0.25, 0.14, 0.08, 0.0, 0.0, 0.0, 0.01, 0.01, 0.0, 0.0, 0.03, 0.01, 0.03, 0.0, 0.01, 0.01, 0.0, 0.0, 0.0, 0.0, 0.02, 0.13, 0.02, 0.03, 0.09, 0.0, 0.06, 0.0], "other_optical_frequencies_cm-1": [65, 68, 75, 77, 87, 96, 97, 128, 129, 143, 144, 158, 163, 164, 167, 171, 176, 185, 188, 193, 197, 203, 207, 210, 212, 217, 227, 227, 230, 237, 237, 246, 248, 251, 258, 263, 279, 287, 288, 301, 307, 309, 319, 328, 346, 353, 354, 365, 585, 586, 608, 609, 618, 618, 638, 675, 747, 748, 762, 768, 922, 927, 946, 948, 1209, 1215, 1227, 1231, 1250, 1272, 1332, 1341], "highest_polar_longitudinal_frequency_cm-1": 1420}, "structure": {"cell": {"a": 6.47, "b": 8.485, "c": 11.991, "beta": 118.19}, "sites": [["Na", "4e", 0.0595, 0.203, 0.0699], ["Na", "4e", 0.3297, 0.5559, 0.1134], ["Na", "4e", 0.3987, 0.7001, 0.383], ["Y", "4e", 0.0958, 0.1274, 0.8279], ["B", "4e", 0.1703, 0.0574, 0.3797], ["B", "4e", 0.3626, 0.5882, 0.6241], ["O", "4e", 0.0789, 0.1159, 0.2561], ["O", "4e", 0.1426, 0.5999, 0.8936], ["O", "4e", 0.2358, 0.6914, 0.6577], ["O", "4e", 0.2529, 0.5082, 0.5102], ["O", "4e", 0.2697, 0.1637, 0.4768], ["O", "4e", 0.401, 0.064, 0.7972]], "relaxed_in": "r²SCAN", "starting_structure": "a measured one from the Crystallography Open Database"}, "ground_state": {"method": "r²SCAN", "program": "dft", "energy_above_hull_meV_per_atom": 0, "magnetic_order": "none"}, "notes_on_the_results": {"notes": ["Of the 6.45 that the ions add to the mean permittivity, 1.89 comes from the vibration at 70 cm⁻¹ (kinetic energy 88% Na). The polar vibrations' mean frequency, weighted by what each adds and taken over inverse squares, is 115 cm⁻¹.", "The lowest optical vibration's kinetic energy is 70% Na, 14% O and 14% Y, and the highest one's 73% B and 26% O.", "The structure's symmetry forbids piezoelectricity."]}, "run_times": {"this_property": ["r²SCAN DFPT Γ-point phonons, permittivity and Born charges with their ground state (48 atoms, 24 k-points, further k-points of its own for the field's response): 3.2 min on 16 vCPUs (Intel Xeon)."]}}